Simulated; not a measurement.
{"formula": "Ag2PbGeS4", "space_group": "Ama2", "property": "surface energy and band edges", "of": {"face": "(0 1 1)", "terminations": ["half a plane of Pb2S, with 2 S at 0.44 Å beneath it as cut", "half a plane of Pb2S, with S at 1.67 Å beneath it as cut"]}, "method": {"name": "r²SCAN on a slab", "program": "dft"}, "notes": ["The cut leaves half of one plane on each side, and a face that ends in a whole plane can have very different values.", "The slab's two sides differ, so its energy and stress are their means, and any pair of numbers is in the order of the terminations.", "The slab is bare and stoichiometric. A learned potential (PET-OMat) chose its cut.", "The values leave out spin–orbit coupling.", "The remaining notes are on the crystal's structure and ground state.", "r²SCAN puts Cu's and Ag's filled d levels too high, so such a compound's gap is typically 0.6 to 1.1 eV too narrow, and can close.", "With spin–orbit coupling a gap in r²SCAN is usually too narrow, so it needn't be nearer the real one than the gap without."], "caution": "Some of these results are doubtful; see the notes after them.", "structure": {"cell": {"a": 10.184, "b": 10.399, "c": 6.887}, "sites": [["Ag", "8c", 0.099, 0.117, 0], ["Pb", "4a", 0, 0, 0.484], ["Ge", "4b", 0.25, 0.2986, 0.4461], ["S", "4b", 0.25, 0.1172, 0.6148], ["S", "4b", 0.25, 0.4599, 0.6574], ["S", "8c", 0.0692, 0.3025, 0.2628]], "relaxed_in": "r²SCAN", "starting_structure": "a calculated one from the Materials Project", "slab": {"atoms": 96, "thickness_A": 17.2, "surface_cell": {"a": 11.94, "b": 11.94, "gamma": 63.0}}}, "values": {"mean_surface_energy_J_per_m2": null, "ionisation_energy_eV": null, "electron_affinity_eV": null}, "ground_state": {"method": "r²SCAN", "program": "dft", "energy_above_hull_meV_per_atom": 0, "magnetic_order": "none"}, "notes_on_the_results": {"notes": ["As cut, the slab has an electric field inside, from a polar cut or from charge that passes between its sides, and it wasn't relaxed. Another termination of this face needn't have one. Such a field tilts a slab's levels, and makes its energy depend on its thickness. So its figures are unreliable, and none is given as a value.", "The cut breaks 4.7 Pb–S (2.90 to 2.96 Å), 3.1 Ag–S (2.66 Å) and 0.8 Ge–S (2.22 Å) bonds per nm², besides 3.1 Pb–S (3.42 Å) and 1.6 Ag–S (3.07 Å) contacts, for the two new faces together."], "on_the_method": {"known_error": "None applies, since it gives no value."}}, "run_times": {"this_property": ["The learned potential PET-OMat, first guess at the structure, which DFT may not use (16 atoms): 11 s on 4 vCPUs (AMD EPYC).", "The learned potential PET-OMat, screening and relaxations of candidate slabs, 3 runs (at most 128 atoms): from 82 s (1 face) to 8.9 min (12 faces) on 16 vCPUs (AMD EPYC), summing to 12 min.", "r²SCAN relaxation in a fixed cell (64 atoms, 6 k-points, cell with vacuum, 12 steps): 5.5 min on 4 vCPUs (Intel Xeon 6975P-C).", "r²SCAN relaxation in a fixed cell, 4 runs (cell with vacuum): from 55 s (32 atoms, 6 k-points, 11 steps) to 2.9 min (48 atoms, 24 k-points, 4 steps) on 16 vCPUs (Intel Xeon), summing to 8.2 min.", "r²SCAN single point, 8 runs: from 24 s (32 atoms, 18 k-points) to 8.4 min (96 atoms, 4 k-points, cell with vacuum) on 4 vCPUs, summing to 16 min.", "r²SCAN single point, 9 runs: from 25 s (32 atoms, 15 k-points, cell with vacuum) to 5.7 min (96 atoms, 25 k-points, cell with vacuum) on 16 vCPUs (Intel Xeon), summing to 21 min.", "HSE06 single point with band energies (16 atoms, 32 k-points, bands at 3 k-points): 52 s on 16 vCPUs (AMD EPYC).", "r²SCAN single point with band energies, 2 runs (16 atoms, bands at 1 k-point): 27 s (32 k-points) and 30 s (18 k-points) on 4 vCPUs (Intel Xeon).", "HSE06 single point (32 atoms, 8 k-points, cell with vacuum): 4.1 min on 16 vCPUs (Intel Xeon).", "Together these used 14 vCPU-hours.", "These runs were for 4 cuts of its faces together."]}}